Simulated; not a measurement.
{"formula": "MgCdGa4S8", "space_group": "P-4", "property": "Bader charges", "method": {"name": "r²SCAN, with Bader's analysis of the density", "program": "our DFT code", "known_error": "In our tests on over 100 crystals, our DFT code's and VASP's mean charges of an element differed by 0.01 e in the median, and by about 0.3 e at most, in perchlorates, where our DFT code's match a calculation with all the electrons."}, "notes": ["Sites are numbered by element in the order of the structure's list, and are given only where an element's atoms differ by 0.05 e or more.", "A Bader charge is not an oxidation state: in a salt it's usually smaller, and in an alloy it also counts how the atoms share the space.", "Our own script averages the atoms' charges, and gives any maximum of the density on a bond between two like atoms of a non-metal or metalloid to those atoms.", "The remaining notes are on the crystal's structure and ground state.", "The gap in r²SCAN is typically 20 to 30% too narrow, by our tests."], "structure": {"cell": {"a": 5.563, "c": 10.202}, "sites": [["Mg", "1a", 0, 0, 0], ["Cd", "1d", 0.5, 0.5, 0.5], ["Ga", "1b", 0, 0, 0.5], ["Ga", "1c", 0.5, 0.5, 0], ["Ga", "2g", 0, 0.5, 0.2482], ["S", "4h", 0.2288, 0.2326, 0.3635], ["S", "4h", 0.2603, 0.7323, 0.1307]], "relaxed_in": "r²SCAN", "starting_structure": "a calculated one, made by putting other elements into a structure from the Materials Project or the Crystallography Open Database and relaxing it with the learned potential PET-OMat"}, "values": {"mean_charges_e": {"Mg": 1.68, "Cd": 0.95, "Ga": 1.32, "S": -0.99}, "charges_of_unlike_sites_e": {"S1": -0.9, "S2": -1.08}, "mean_basin_volumes_Å3": {"Mg": 6.5, "Cd": 19.9, "Ga": 12.5, "S": 29.9}}, "ground_state": {"method": "r²SCAN", "program": "our DFT code", "energy_above_hull_meV_per_atom": 4, "magnetic_order": "none"}, "run_times": {"this_property": ["Our DFT code, r²SCAN single point with Bader charges (14 atoms, 128 k-points): 45 s on 4 vCPUs (Intel Xeon)."]}}